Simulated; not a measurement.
{"formula": "WCrIr6", "space_group": "P-6m2", "property": "magnetic ground state among collinear orders", "method": {"name": "r²SCAN", "program": "dft", "known_error": "On metals of V to Ni other than oxides and halides in our tests, it told rightly whether a magnet has a net moment or is an antiferromagnet in 82 of 96, made strong magnets' net moments 14% too large on average, and gave moments to 13 of 22 that have no magnetic order. Its competing phases and elements may have used any of our builds. Put on one zero, their energies agreed within 0.13 meV per atom in nine of ten, but about one magnetic run in fifty ended in another state."}, "notes": ["The moments are spins alone, and a site's is that within a sphere whose radius is about 0.4 of its atom's shortest bond.", "A label such as Ir1 counts that element's sites, in the structure's order.", "The values with spin–orbit coupling rest on a further run, with no atom moved and the spins started along c. All the others leave it out.", "The polarisation is averaged over about 0.1 eV.", "Moments that are too large can reverse the polarisation's sign, as they do in iron.", "r²SCAN puts the magnetic metals Cr, Fe and Co too low in energy beside many of their compounds, so one that has been made can seem unstable, most of all where that element is among its competing phases.", "In our tests r²SCAN made most magnetic metals' net moments too large, a few by over half. A weak moment can be several times too large, and even a large one may not be real."], "caution": "Some of these results are doubtful; see the notes after them.", "structure": {"cell": {"a": 5.468, "c": 4.367}, "sites": [["W", "1a", 0, 0, 0], ["Cr", "1d", "1/3", "2/3", 0.5], ["Ir", "3j", 0.499, 0.501, 0], ["Ir", "3k", 0.8322, 0.1678, 0.5]], "relaxed_in": "r²SCAN", "starting_structure": "a calculated one from the Open Quantum Materials Database"}, "values": {"magnetic_order": "ferromagnetic", "kind_of_order_is_decided_in_this_method": true, "net_moment_μB_per_formula_unit": 1.37, "magnetisation_T": 0.14, "site_moments_μB": {"Cr": 2.29, "Ir1": -0.18, "Ir2": -0.13}, "spin_polarisation_at_fermi_level_percent": 41, "with_spin_orbit": {"sizes_of_spin_moments_μB": {"Cr": 2.31, "Ir": 0.15}, "net_spin_moment_μB_per_formula_unit": 1.44}, "without_it_on_the_same_k_points": {"sizes_of_spin_moments_μB": {"Cr": 2.29, "Ir": 0.15}, "net_spin_moment_μB_per_formula_unit": 1.4}, "list_of_orders": [{"order": "parallel spins", "energy_meV_per_magnetic_atom": 0}, {"order": "spins opposed in half of the Cr–Cr pairs at 4.36 Å and none at 5.47 Å", "energy_meV_per_magnetic_atom": 35}, {"order": "spins opposed in all of the Cr–Cr pairs at 4.36 Å and none at 5.47 Å", "energy_meV_per_magnetic_atom": 39}, {"order": "spins opposed in none of the Cr–Cr pairs at 4.36 Å and 2/3 at 5.47 Å", "energy_meV_per_magnetic_atom": 70}]}, "ground_state": {"method": "r²SCAN", "program": "dft", "energy_above_hull_meV_per_atom": 18}, "notes_on_the_results": {"notes": ["By their coarse meshes of k-points, the list's energies can be several meV off.", "This is the lowest state found from six collinear starts. The list's distances and energies, per Cr, are from rougher runs with fewer k-points, on the structure relaxed from parallel spins. With the two compared states relaxed and with the full k-points, the best other state (spins opposed in all of the pairs at 4.36 Å and none at 5.47 Å) lies 23 meV per Cr higher. The list leaves out further states, from +115 up."]}}